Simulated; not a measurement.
{"formula": "NaAuP2", "space_group": "C2/c", "property": "orbital make-up of the electronic states", "method": {"name": "r²SCAN, with Löwdin's projections of the states", "program": "our DFT code", "known_error": "In our tests on 61 crystals, our DFT code and VASP agreed within 0.05 eV on a centre and 1 point on a share nine times in ten, but another choice of orbitals often changes a share by 10 to 60% of itself, and typically moves a centre by 0.1 eV, or by 0.3 for an early metal's d and 0.7 for a metal's p."}, "notes": ["Our DFT code projects the states on free atoms' orbitals, made orthogonal by Löwdin's method, and our own script averages over energy, so counts and shares are approximate.", "A shell's centre is the mean energy of the middle 80% of its filled states, over all its element's atoms, and its marks are the means around their 10% and 90% points. Its count includes its share of the bonds, so a formally empty shell has one too.", "Energies are from the valence-band top, and states are counted down to −12 eV, or −17 for P 3p. A shell may have gaps between its marks, so its centre is a mean and needn't be a level. Weight in a distant band can pull a mark far out, and the centre too.", "The shares of the highest filled and the lowest empty state are means over any states that are degenerate with them. Those within 0.3 eV can differ, since a flatter band nearby can outweigh that state.", "These states are calculated without spin–orbit coupling, which would split Au 5d."], "caution": "Some of these results are doubtful; see the notes after them.", "structure": {"cell": {"a": 6.222, "b": 10.813, "c": 5.684, "beta": 121.94}, "sites": [["Na", "4e", 0, 0.1832, 0.25], ["Au", "4e", 0, 0.9076, 0.25], ["P", "8f", 0.0525, 0.4055, 0.9681]], "relaxed_in": "r²SCAN", "starting_structure": "a calculated one from the Open Quantum Materials Database"}, "values": {"filled_shells": {"Au 5d": {"electrons_per_atom": 9.6, "centre_eV": -4.56, "lower_mark_eV": -5.9, "upper_mark_eV": -3.4}, "P 3p": {"electrons_per_atom": 3.7, "centre_eV": -3.97, "lower_mark_eV": -8.7, "upper_mark_eV": -1.1}}, "shares_within_0.3_eV_of_the_valence_band_top_percent": {"P 3p": 88, "Au 5d": 1, "the rest": 11}, "shares_within_0.3_eV_of_the_conduction_band_bottom_percent": {"P 3p": 24, "Au 5d": 4, "the rest": 72}, "shares_of_the_highest_filled_state_percent": {"P 3p": 90, "Au 5d": 1, "the rest": 9}, "shares_of_the_lowest_empty_state_percent": {"P 3p": 21, "Au 5d": 3, "the rest": 76}}, "ground_state": {"method": "r²SCAN", "program": "our DFT code", "energy_above_hull_meV_per_atom": 0, "magnetic_order": "none"}, "notes_on_the_results": {"notes": ["The rest of the states lies in shells that aren't named, such as most elements' outer s, or in no orbital, as between the atoms. At the conduction-band bottom it is so large that the named shells are a poor description. Most metals' empty p shells aren't projected on, so their neighbours' counts and shares take in part of that weight.", "The remaining notes are on the crystal's structure and ground state.", "The crystal's relaxation began in space group Cc with 8 atoms in the primitive cell, and ended within 0.03 Å of the higher symmetry of space group C2/c.", "In r²SCAN, a gap as narrow as this crystal's is often half the real one, or less."]}, "run_times": {"this_property": ["Our DFT code, r²SCAN single point with density of states (8 atoms, 6×6×6 k-mesh, 12×12×12 k-mesh for the density of states): 29 s on 16 vCPUs (Intel Xeon)."]}}